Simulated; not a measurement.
{"formula": "BiNiO3", "space_group": "R3", "property": "surface energy and band edges", "of": {"face": "(0 0 0 1)", "terminations": ["Ni, with 3 O at 1.02 Å and Bi at 1.85 Å beneath it as cut", "Bi, with 3 O at 0.71 Å beneath it as cut"]}, "method": {"name": "r²SCAN+U (U = 2.4 eV on Ni) on a slab", "program": "dft"}, "notes": ["The cut breaks 11.7 Bi–O (2.44 Å) and 11.7 Ni–O (2.13 Å) bonds per nm², for the two new faces together.", "The slab's two sides differ, so its energy and stress are their means, and any pair of numbers is in the order of the terminations.", "With a U, the d or f electrons at a face may have several states, and no other was sought.", "The slab is bare and stoichiometric. A learned potential (PET-OMat) chose its cut.", "The values leave out spin–orbit coupling.", "The remaining notes are on the crystal's structure and ground state.", "In our tests on oxides of divalent Mn or Ni, the gap in r²SCAN with a U was mostly too narrow, by up to 1.8 eV.", "r²SCAN+U can choose the wrong magnetic order, or give one to a crystal that really has none."], "caution": "Some of these results are doubtful; see the notes after them.", "structure": {"cell": {"a": 5.439, "c": 14.417}, "sites": [["Bi", "3a", 0, 0, 0], ["Bi", "3a", 0, 0, 0.4866], ["Ni", "3a", 0, 0, 0.205], ["Ni", "3a", 0, 0, 0.7015], ["O", "9b", 0.0343, 0.6861, 0.2758], ["O", "9b", 0.0787, 0.356, 0.7708]], "relaxed_in": "r²SCAN+U (U = 2.4 eV on Ni)", "starting_structure": "a calculated one from the Alexandria database", "slab": {"atoms": 50, "thickness_A": 24.0, "surface_cell": {"a": 5.44, "b": 5.44, "gamma": 120.0}}}, "values": {"mean_surface_energy_J_per_m2": null, "ionisation_energy_eV": null, "electron_affinity_eV": null}, "ground_state": {"method": "r²SCAN+U", "program": "dft", "energy_above_hull_meV_per_atom": 37, "magnetic_order": "ferrimagnetic"}, "notes_on_the_results": {"notes": ["As cut, the slab has an electric field inside, from a polar cut or from charge that passes between its sides, and it wasn't relaxed. Another termination of this face needn't have one. Such a field tilts a slab's levels, and makes its energy depend on its thickness. So its figures are unreliable, and none is given as a value.", "The remaining notes are on the crystal's structure and ground state.", "Its opposed Ni moments are equal, as in an antiferromagnet, and it counts as ferrimagnetic only because no symmetry relates their sites."], "on_the_method": {"known_error": "None applies, since it gives no value."}}, "run_times": {"this_property": ["The learned potential PET-OMat, first guess at the structure, which DFT may not use (10 atoms): 10 s on 4 vCPUs (AMD EPYC).", "The learned potential PET-OMat, screening and relaxations of candidate slabs, 3 runs (at most 96 atoms): from 84 s (1 face) to 4.3 min (14 faces) on 16 vCPUs (AMD EPYC), summing to 7.5 min.", "r²SCAN+U single point, 21 runs (spin-polarised): from 15 s (30 atoms, 16 k-points, cell with vacuum) to 18 min (100 atoms, 60 k-points, cell with vacuum) on 16 vCPUs (AMD EPYC), summing to 69 min.", "r²SCAN+U single point, 3 runs (10 atoms, spin-polarised): from 55 s (240 k-points) to 59 s (270 k-points) on 4 vCPUs (AMD EPYC), summing to 2.9 min.", "r²SCAN+U single point (100 atoms, 60 k-points, spin-polarised, cell with vacuum): 14 min on 32 vCPUs (AMD EPYC).", "r²SCAN+U relaxation in a fixed cell, 9 runs (spin-polarised, cell with vacuum): from 39 s (30 atoms, 49 k-points, 4 steps) to 15 min (100 atoms, 28 k-points, 8 steps) on 16 vCPUs (AMD EPYC), summing to 37 min.", "r²SCAN+U single point with band energies, 3 runs (spin-polarised, cell with vacuum): from 2.2 min (50 atoms, 100 k-points, bands at 14 k-points) to 21 min (100 atoms, 60 k-points, bands at 22 k-points) on 16 vCPUs (AMD EPYC), summing to 30 min.", "r²SCAN+U single point with band energies, 2 runs (10 atoms, bands at 1 k-point, spin-polarised): 11 s (4×4×4 k-mesh) and 23 s (196 k-points) on 4 vCPUs (AMD EPYC).", "HSE06 single point with band energies (10 atoms, 4×4×4 k-mesh, bands at 2 k-points, spin-polarised): 39 s on 16 vCPUs (AMD EPYC).", "HSE06 single point, 3 runs (spin-polarised, cell with vacuum): from 3.8 min (30 atoms, 16 k-points) to 13 min (60 atoms, 8 k-points) on 16 vCPUs (AMD EPYC), summing to 21 min.", "Together these used 52 vCPU-hours.", "These runs were for 5 cuts of its faces together."]}}